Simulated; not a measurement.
{"formula": "CaZnSnF6", "space_group": "P312", "property": "refractive index and optical absorption", "method": {"name": "r²SCAN by independent particles, moved to HSE06's gap, without excitons, local fields, phonons or spin–orbit coupling", "program": "dft", "known_error": "In our tests on 54 crystals with direct gaps over 1.2 eV, it missed the refractive index measured below the gap by 3% on average, while Abbe numbers were about a quarter too high, and absorption near the edge was often only half the measured."}, "notes": ["The onsets rest on HSE06's gap, which is too narrow in such halides, and leave out excitons, which lower a real edge and so take back part of that error. In our tests on five, that gap lay from 1.5 eV under the measured edge of absorption to 0.3 above it.", "The remaining notes are on the crystal's structure and ground state.", "The gap of a halide in r²SCAN is typically 25 to 35% too narrow, by our tests."], "values": {"refractive_index_at_long_wavelengths": 1.63, "electronic_permittivity": 2.66, "refractive_index_at_589_nm": 1.66, "refractive_index_at_589_nm_by_polarisation": {"across c": 1.66, "along c": 1.65}, "birefringence_at_long_wavelengths": 0.01, "birefringence_at_589_nm": 0.009, "abbe_number": 30, "onset_of_direct_absorption_at_1_per_μm_eV": 5.15, "onset_above_band_gap_eV": 0.28, "onset_of_direct_absorption_at_10_per_μm_eV": 5.35, "direct_absorption_at_589_nm_per_μm": 0, "efficiency_of_an_ideal_solar_cell_0.5_μm_thick_by_direct_absorption_percent": 0.0}, "structure": {"cell": {"a": 5.631, "c": 5.004}, "sites": [["Ca", "1a", 0, 0, 0], ["Zn", "1c", "1/3", "2/3", 0], ["Sn", "1f", "2/3", "1/3", 0.5], ["F", "6l", 0.0322, 0.3606, 0.2238]], "relaxed_in": "r²SCAN", "starting_structure": "a calculated one from the Alexandria database"}, "ground_state": {"method": "r²SCAN", "program": "dft", "energy_above_hull_meV_per_atom": 111, "magnetic_order": "none"}, "notes_on_the_results": {"notes": ["Every transition is moved up by 0.89 eV, which makes the least direct gap 5.14 eV, as in HSE06. The band gap in HSE06 is 4.87 eV, and without phonons nothing is absorbed between the two.", "The transition across r²SCAN's least direct gap, at A, is allowed: its Kane energy 2|p|²/m is 2.49 eV, as a mean over polarisations (0.00 across c and 7.5 along c).", "Some polarisation reaches 1 per μm at 5.14 eV, and at 5.28 eV all of them do, a spread of 0.14 eV. By axis, it is first reached at 5.28 eV across c and 5.14 eV along c.", "Up to 12 eV, the mean ε₂, smoothed, has peaks of 2.9 at 5.9 eV, 3.0 at 6.7 eV, 2.7 at 8.8 eV and 1.7 at 9.9 eV."]}, "run_times": {"this_property": ["HSE06 single point with band energies (9 atoms, 4×4×4 k-mesh, bands at 2 k-points): 36 s on 16 vCPUs (Intel Xeon).", "r²SCAN single point with independent-particle optics, 2 runs (9 atoms, 150 k-points): 9 s (1 k-point for the optics, 22 empty bands) and 5.3 min (35 empty bands) on 4 vCPUs (AMD EPYC).", "Together these used 31 vCPU-minutes."]}}